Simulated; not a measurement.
{"formula": "Mg2ZnTeO6", "space_group": "R3", "property": "second-order optical susceptibility", "method": {"name": "r²SCAN perturbation theory to third order, for the electrons at low frequency with the ions held", "program": "The DFT code, with our own scripts for the figures over directions", "known_error": "In our tests on 17 crystals with gaps over 1.5 eV in r²SCAN, a main entry was typically 15% from the one measured with infrared light and at worst 3 times it, in NaNO₂, and small entries were far rougher."}, "notes": ["The response has local fields but no excitons, and keeps r²SCAN's own gap, which is about 3.1 eV on its k-mesh, though a mesh can miss the band edges.", "d is half of χ⁽²⁾, in Voigt's notation with x along a and z along c. Symmetry, and Kleinman's at low frequency, gives the entries that aren't listed, and all change sign in the inverted crystal.", "A powder's d is Kurtz and Perry's root mean square over orientations, which ignores phase matching. The largest d is a size, without its sign.", "r²SCAN can make the gap of an oxide of Zn far too narrow and the electrons' response too large, as in our tests it made ZnO's d₃₃ three times what Zu et al. (arXiv:2304.14532) measured.", "The values leave out spin–orbit coupling.", "The remaining notes are on the crystal's structure and ground state.", "The gap in r²SCAN is typically 20 to 30% too narrow, by our tests."], "values": {"powder_d_pm_per_V": 1.95, "largest_d_with_pump_and_harmonic_polarised_alike_pm_per_V": 2.61, "light_polarised_for_that_d": "along c", "d_pm_per_V": {"d33": -2.61, "d11": 1.32, "d31": -0.96, "d22": 0.68}, "refractive_indices_for_light_polarised": {"across c": 1.898, "along c": 1.898}, "miller_ratio_pm_per_V": 0.11}, "structure": {"cell": {"a": 5.161, "c": 13.894}, "sites": [["Mg", "3a", 0, 0, 0], ["Mg", "3a", 0, 0, 0.49], ["Zn", "3a", 0, 0, 0.2162], ["Te", "3a", 0, 0, 0.6953], ["O", "9b", 0.001, 0.7099, 0.6043], ["O", "9b", 0.0299, 0.3351, 0.7639]], "relaxed_in": "r²SCAN", "starting_structure": "a calculated one from the Alexandria database"}, "ground_state": {"method": "r²SCAN", "program": "dft", "energy_above_hull_meV_per_atom": 25, "magnetic_order": "none"}, "notes_on_the_results": {"notes": ["Miller's ratio is the powder's d over the cube of the mean linear susceptibility. The run bounds its own numerical error at 0.01 pm/V in an entry of d."]}, "run_times": {"this_property": ["r²SCAN DFPT Raman tensors and χ⁽²⁾ with their ground state (10 atoms, 3×3×3 k-mesh, 5×5×5 k-mesh for the density and further k-points of its own for the field's response): 43 s on 16 vCPUs (Intel Xeon)."]}}